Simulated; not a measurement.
{"formula": "YScIn2O6", "space_group": "R3", "property": "piezoelectric response", "method": {"name": "r²SCAN, from the Berry phases and stresses of strained cells, the Born charges and the vibrations at Γ, at 0 K", "program": "dft", "known_error": "In our tests of r²SCAN on three crystals like wurtzite, d₃₃ was 2 to 20% from the measured one, and a soft crystal's coefficients, or those whose electrons' and atoms' parts largely cancel, can be much further off."}, "notes": ["The coefficients are the independent ones of one domain, in Voigt's notation, with x along a and y in the plane of a and b. e is for a held strain, and d for a free crystal. Both change sign in the inverted crystal.", "The remaining notes are on the crystal's structure and ground state.", "The gap in r²SCAN is typically 20 to 30% too narrow, by our tests."], "caution": "Some of these results are doubtful; see the notes after them.", "values": {"largest_longitudinal_e_C_per_m2": 0.3, "largest_longitudinal_d_pC_per_N": 1.9, "largest_shear_d_pC_per_N": 3.9, "size_of_hydrostatic_d_pC_per_N": 1.8, "largest_longitudinal_g_mV_m_per_N": 15.7, "largest_thickness_coupling_k2_percent": 0.3, "largest_shear_thickness_coupling_k2_percent": 0.5, "largest_clamped_film_e31f_C_per_m2": 0.42, "largest_harvesting_figure_GPa": 1.4, "e_C_per_m2": {"e11": -0.25, "e14": 0.04, "e15": 0.04, "e22": 0.03, "e31": -0.33, "e33": -0.29}, "d_pC_per_N": {"d11": -1.9, "d14": 1.0, "d15": 0.3, "d22": 0.3, "d31": -0.6, "d33": -0.7}, "elastic_constants_GPa": {"C11": 286, "C12": 153, "C13": 115, "C33": 218, "C44": 68.3, "C14": 6.6, "C15": -6.5}}, "structure": {"cell": {"a": 5.528, "c": 14.673}, "sites": [["Y", "3a", 0, 0, 0], ["Sc", "3a", 0, 0, 0.493], ["In", "3a", 0, 0, 0.281], ["In", "3a", 0, 0, 0.7845], ["O", "9b", 0.0136, 0.7191, 0.391], ["O", "9b", 0.0309, 0.3575, 0.5541]], "relaxed_in": "r²SCAN", "starting_structure": "a calculated one from the Alexandria database"}, "ground_state": {"method": "r²SCAN", "program": "dft", "energy_above_hull_meV_per_atom": 58, "magnetic_order": "none"}, "notes_on_the_results": {"notes": ["The longitudinal e is largest in size along (x, y, z) = (−0.49, 0.78, 0.39), at −0.30 C/m². Of that, −0.05 comes from the electrons with the atoms held, and −0.25 from the atoms' shifts, to which the vibration at 399 cm⁻¹ (90% O, by kinetic energy) gives −0.15.", "A plate's most nearly longitudinal thickness vibration has a coupling k² of up to 0.3%, with the plate's normal along (x, y, z) = (0.89, 0.00, 0.45). Along it, the static permittivity with the cell held is 14.2, and the stiffness against stretching is 264 GPa. A shear thickness vibration's k² is up to 0.5%, with the normal along (x, y, z) = (0.70, 0.59, 0.40). Its motion is along (x, y, z) = (−0.54, 0.79, −0.29), with an e of 0.20 C/m² in size and a stiffness at zero field of 59.7 GPa. The static permittivity along that normal is 14.1.", "In a film that its substrate holds in the plane, the transverse coefficient e₃₁,f, which is the charge on its faces for a stretch in the plane, is up to 0.42 C/m² in size, with the film's normal along (x, y, z) = (0.43, 0.83, 0.36). With that normal, e₃₁,f is −0.42 C/m² for a stretch along (x, y, z) = (0.85, −0.50, 0.14), against −0.14 for one across that. Of the −0.42, −0.03 comes from the electrons with the atoms held, and −0.39 from the atoms' shifts, to which the vibration at 399 cm⁻¹ (90% O, by kinetic energy) gives −0.33. The harvesting figure e₃₁,f²/ε is up to 1.4 GPa, with the normal along (x, y, z) = (0.44, 0.84, 0.32), where the film's relative permittivity is 14.0.", "In size, the largest longitudinal d is 1.9 pC/N, along (x, y, z) = (0.45, 0.89, −0.05). The largest voltage coefficient g of a plate with electrodes on its faces, which is d over the free crystal's permittivity, both along its normal, is 15.7 mV m/N, along (x, y, z) = (0.45, 0.89, −0.05). The largest shear coefficient of any cut is 3.9 pC/N in size, with the field along (x, y, z) = (0.83, 0.54, 0.13), and the shear in a plane that contains the field. The hydrostatic coefficient, which is the polarisation that an equal pressure on all sides gives, is 1.8 pC/N in size. For a field along the polar axis, in whichever sense gives the larger result, the least of the three principal strain coefficients is 0.6 pC/N. That is no further from zero than its error of 0.8 pC/N, so its sign isn't settled."]}, "run_times": {"this_property": ["r²SCAN DFPT Γ-point phonons, permittivity and Born charges with their ground state (10 atoms, 4×4×4 k-mesh, further k-points of its own for the field's response): 22 s on 16 vCPUs (AMD EPYC).", "r²SCAN single point with Berry-phase polarisation, 5 runs (10 atoms, 5×5×5 k-mesh): 12 to 37 s each on 4 vCPUs (Intel Xeon), summing to 2.2 min.", "Together these used 15 vCPU-minutes."]}}